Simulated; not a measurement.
{"formula": "KHg2AuBr8", "space_group": "P-1", "property": "Bader charges", "method": {"name": "r²SCAN+rVV10, with Bader's analysis of the density", "program": "our DFT code", "known_error": "In our tests on over 100 crystals, our DFT code's and VASP's mean charges of an element differed by 0.01 e in the median, and by about 0.3 e at most, in perchlorates, where our DFT code's match a calculation with all the electrons."}, "notes": ["A Bader charge is not an oxidation state: in a salt it's usually smaller, and in an alloy it also counts how the atoms share the space.", "Our own script averages the atoms' charges, and gives any maximum of the density on a bond between two like atoms of a non-metal or metalloid to those atoms.", "The values leave out spin–orbit coupling.", "The remaining notes are on the crystal's structure and ground state.", "In our tests on compounds of Rh, Ir, Pd, Pt or Au with oxygen or a halogen, the gap in r²SCAN+rVV10 was typically 30 to 50% narrower than HSE06's, which may itself be too wide."], "caution": "The crystal's structure or ground state is in some doubt; see the notes after the results.", "values": {"mean_charges_e": {"K": 0.85, "Hg": 0.7, "Au": 0.56, "Br": -0.35}, "mean_basin_volumes_Å3": {"K": 22.7, "Hg": 26.4, "Au": 21.1, "Br": 36.8}}, "structure": {"cell": {"a": 6.696, "b": 7.631, "c": 8.588, "alpha": 86.08, "beta": 65.03, "gamma": 87.94}, "sites": [["K", "1a", 0, 0, 0], ["Hg", "2i", 0.486, 0.5226, 0.264], ["Au", "1b", 0, 0, 0.5], ["Br", "2i", 0.2344, 0.8628, 0.6304], ["Br", "2i", 0.2844, 0.9083, 0.2234], ["Br", "2i", 0.2261, 0.3795, 0.5348], ["Br", "2i", 0.2378, 0.3797, 1.023]], "relaxed_in": "r²SCAN+rVV10", "starting_structure": "a calculated one from the Alexandria database"}, "ground_state": {"method": "r²SCAN+rVV10", "program": "our DFT code", "energy_above_hull_meV_per_atom": 55, "magnetic_order": "none"}, "notes_on_the_results": {"notes": ["The remaining notes are on the crystal's structure and ground state.", "The crystal's relaxation moved far from the starting structure."]}, "run_times": {"this_property": ["Our DFT code, r²SCAN+rVV10 single point with Bader charges (12 atoms, 120 k-points): 26 s on 16 vCPUs (Intel Xeon)."]}}